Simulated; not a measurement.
{"formula": "Ca4LaO(BO3)3", "space_group": "Cm", "property": "point defect", "of": {"defect": "Y on Ca's site", "site": ["Ca", "4b", 0, 0.1144, 0]}, "method": {"name": "r²SCAN supercell at one k-point, searched from several starting structures in PBEsol, corrected for its size, and set against HSE06's band edges", "program": "VASP 6.6.1, with our DFT code for the band edges and the permittivity, and pydefect 0.10.1 for the correction"}, "notes": ["Charges from +1 to −1 were calculated, in a supercell of 72 atoms whose images lie 9.8 Å apart. There, at one mean-value k-point, away from Γ, VASP relaxed twelve defect structures with PBEsol, and then, with r²SCAN, the best at each charge that the defect held. A relaxation stops, often at its first step in the second functional, once it is predicted to gain under 4 meV more in the first or 8 meV in the second, and that gain is counted. One that runs out of steps may have up to 50 meV left. The size correction (after Kumagai and Oba) uses a static permittivity of 8.8 to 14.7 by axis. Of two sites it is on the one that is lowest at a charge of +1, by 0.26 eV in PBEsol. Its other charges were started only there, and on another site its levels may differ.", "Only the nearest neighbours are listed, so longer bonds may be left out. Where Y has a partly filled d shell, its levels are less sure, since r²SCAN misplaces such a shell. HSE06 often makes so wide a gap too narrow, by a few tenths of an eV or, in the widest, by over 2 eV, so levels may lie further from one edge or both than is given, and one just inside the true gap may be missed. The edges' error also passes into the formation energies of charged states, and of those with a shallow or localised carrier.", "The remaining notes are on the crystal's structure and ground state.", "The gap in r²SCAN is typically 20 to 30% too narrow, by our tests."], "caution": "Some of these results are doubtful; see the notes after them.", "values": {"host_band_gap_eV": 6.06, "stable_charges": null, "transition_levels": [{"charges": "+1/0", "above_valence_band_eV": null, "below_conduction_band_eV": null}, {"charges": "0/-1", "above_valence_band_eV": null, "below_conduction_band_eV": null}], "formation_energy_with_fermi_level_at_valence_band_top_eV": {"+1": -3.65, "0": null, "-1": 6.84}, "formation_energy_with_fermi_level_in_mid_gap_eV": -0.62, "growth_for_these_energies": {"favours_the_defect": "most", "chemical_potentials_from_elements_at_0_K_eV": {"Y": -2.47, "Ca": -1.66}, "in_equilibrium_with": ["solid Ca₃(BO₃)₂ from the Materials Project", "solid La₂₆O₂₇(BO₃)₈ from the Materials Project", "solid Ca₃La₃(BO₃)₅ from the Materials Project", "solid LaB₆ from the Materials Project", "solid Y₂O₃ from the Materials Project"]}, "unpaired_electrons": {"+1": 0, "0": 1, "-1": 0}}, "structure": {"cell": {"a": 8.147, "b": 16.047, "c": 3.628, "beta": 101.4}, "sites": [["Ca", "4b", 0, 0.1144, 0], ["Ca", "4b", 0.1287, 0.3186, 0.3381], ["La", "2a", 0.3532, 0, 0.6652], ["B", "2a", 0.7412, 0, 0.3764], ["B", "4b", 0.3128, 0.1958, 0.7578], ["O", "2a", 0.1734, 0, 0.0818], ["O", "2a", 0.5683, 0, 0.279], ["O", "4b", 0.1601, 0.1687, 0.5588], ["O", "4b", 0.322, 0.2707, 0.9453], ["O", "4b", 0.326, 0.4252, 0.4247], ["O", "4b", 0.4554, 0.1485, 0.7631]], "relaxed_in": "r²SCAN", "starting_structure": "a measured one from the Crystallography Open Database"}, "ground_state": {"method": "r²SCAN", "program": "our DFT code", "energy_above_hull_meV_per_atom": 1, "magnetic_order": "none"}, "notes_on_the_results": {"notes": ["Aligned by the mean electrostatic potential, HSE06's valence-band top lies 0.78 eV below r²SCAN's, and its conduction-band bottom 0.33 eV above r²SCAN's, whose gap is 4.95 eV with the supercell's settings. Unless it is said below, a deep level stays put while those edges move, so its depth changes by that edge's shift.", "The charges' crossing (+1/−1) lies 5.25 eV above the valence-band top.", "At a charge of +1, it has 6 O at 2.21 to 2.31 Å, where Ca had 6 O at 2.30 to 2.42 Å. At a charge of −1, it has 6 O at 2.23 to 2.48 Å, where Ca had 6 O at 2.30 to 2.42 Å. At a charge of 0 the defect has the localised electron. 32% of its orbital is on one Y, with 14% on one B and 27% in all on three O nearby. The Y's 6 bonds to O, of 2.21 to 2.31 Å, lengthen by between 0.01 and 0.11 Å. The Y moves 0.19 Å relative to those neighbours.", "These energies put the crystal 1 meV per atom above its competing phases of other formulas, which is within the functional's error, so it is taken as level with them, which narrows the chemical potentials' range or fixes them.", "The following capture's numbers are only for information, and aren't settled, since the energy of one of its two charges isn't. At a charge of 0 the defect can capture a hole from the valence-band top, which frees 4.88 eV. The atoms then move, by 3.3 amu^½ Å in mass-weighted distance, and give 1.75 eV to phonons, so the emission peaks at 3.14 eV. Of that relaxation, 0.43 eV is the correction for the cell's size, mostly for the ions' polarisation beyond it. The motion and its forces are only those within the cell. By the forces that set off that motion, the phonons' mean energy is 85 meV, and so the Huang–Rhys factor is 20. That makes the band 0.91 eV wide at half its height in the cold, and 0.94 eV at 300 K. The two states' parabolas cross 1.4 eV up, which is the classical barrier to capture without light. Any error in HSE06's gap passes into these energies.", "Much of the conduction-band bottom lies on La, whose 4f levels r²SCAN misplaces, so the defect's levels are less sure than usual.", "At a charge of 0 the electron settles deeply on Y, whose empty d levels r²SCAN may put far too low, so that charge's energy and levels aren't settled.", "These numbers aren't settled, and are only for information. The charges that came out stable are +1, 0 and −1. With the Fermi level at the valence-band top, the formation energy came out at 1.23 eV at a charge of 0. A localised carrier's energy is from an orbital of the distorted cell without it, and moves with its band edge from r²SCAN to HSE06. Counted from the valence-band top, the runs put the level (+1/0) at 4.88 eV and the level (0/−1) at 5.61 eV.", "O₂ is taken as no richer than at 1000 K and 1 bar, and all else is at 0 K. With the Fermi level less than 3.65 eV above the valence-band top its energy is below zero, so it would form until it had pushed the Fermi level back."], "on_the_method": {"known_error": "Twenty donors' levels were 0.15 eV from measured ones on average, but the seven deeper than 0.1 eV were 0.4 off and the worst 1.4; formation energies were 0.5 eV off for Schottky and Frenkel pairs, nearly all in halides, and a like calculation of neutral oxygen vacancies was 0.8 eV off."}}, "run_times": {"this_property": ["Our DFT code, r²SCAN single point (18 atoms, 48 k-points): 15 s on 4 vCPUs (AMD EPYC).", "Our DFT code, HSE06 single point (18 atoms, 24 k-points): 41 s on 16 vCPUs (AMD EPYC).", "Our DFT code, r²SCAN single point with band energies (18 atoms, 81 k-points, bands at 4 k-points): 18 s on 4 vCPUs (AMD EPYC).", "Our DFT code, r²SCAN DFPT Γ-point phonons, permittivity and Born charges with their ground state (18 atoms, 48 k-points, further k-points of its own for the field's response): 48 s on 16 vCPUs (AMD EPYC).", "pydefect, finite-size charge corrections, 19 runs: 1 to 4 s each on 4 vCPUs, summing to 51 s.", "Its runs, timed or not, include those on the perfect crystal, and any on an element, but not those behind its hull of competing phases."]}}